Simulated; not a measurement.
{"formula": "InAs", "crystal": "InAs", "space_group": "F-43m", "property": "how much a point defect lowers the lattice thermal conductivity", "of": {"defect": "Y on In's site", "site": "4a (0, 0, 0)", "charge": 0, "unpaired_electrons": 0, "guest's_distance_from_that_site_in_r²SCAN_Å": 0.0, "masses_amu": {"Y": 88.9, "In": 114.8}, "1e20_per_cm3_as_percent_of_the_atoms": 0.29}, "series": ["Defects on In's site in InAs, at a charge of 0, as scatterers of heat", "Y on In's site in InAs, at each charge, as a scatterer of heat", "Y on In's site in different crystals, at a charge of 0, as a scatterer of heat"], "method": {"programs": "VASP 6.6.1 for the forces, phono3py 4.13 for three-phonon scattering and the Boltzmann equation, FourPhonon 1.3 for four-phonon scattering, and our own scripts for the sum over the three lowest branches, isotope scattering (by Tamura's formula), relaxations, force constants and T-matrix", "steps": ["The defect's spin and starting structure were taken from a separate search of ours in VASP, among several structures. By that search's energies in r²SCAN+rVV10, set against HSE06's band edges, this is its stable charge for Fermi levels from 0 to 0.43 eV above the valence-band top, in a gap of 0.43 eV.", "It was relaxed in r²SCAN in supercells of 64 and 216 sites, and from r²SCAN's structure in HSE06 and in PBEsol in 64, each at that method's own lattice constants. Since one k-point can distort a defect in the small supercell, r²SCAN relaxed it there with 4 symmetric ones, and the force that one alone then leaves was taken out of the other two methods' relaxations. Its distances and stretching constants are given for the large supercell in r²SCAN, and for the small one in the other two.", "In each of those, force constants were calculated for the guest and its first neighbours, and for any far-moved or spin-bearing atoms and their neighbours, by moves of ±0.02 Å, with symmetry used for equivalent atoms. In r²SCAN's small supercell that was done for the nearest 17 atoms, out to about the second neighbours, and every method takes the outer ones' part from there. HSE06 and PBEsol take the change from the small supercell to the large one from r²SCAN. Further out, to about 12 Å, the change in the force constants comes from the defect's strain and the pure crystal's third-order constants.", "Each phonon's rate of scattering is the T-matrix's, which holds to all orders for one defect in an endless crystal (after Mingo and others, 2010). It's averaged over the defect's orientations, multiplied by the concentration, and added to the phonon's other rates. A rate that is given for a frequency is a weighted mean over the phonons within about 12% of it, each scaled to it as the fourth power (or within about 20% and as the square, for the pure crystal's). So near a sharp resonance it can be far from the rate at that very frequency. Mass and bonds interfere, so their separate parts don't add up to the whole. A resonance here is a frequency at which one scattering channel's phase shift rises through an odd multiple of π/2, where that channel scatters as strongly as it can. It may be sharp or very broad, and is counted only if the shift goes on by at least 0.1π before it falls back. The shifts are found with the crystal's spectrum smoothed over about 0.2% of its highest frequency, so a resonance that needs a sharper feature of that spectrum, such as a flat band's edge, isn't counted. In 200 tests on coarser grids of frequencies and wavevectors, 96% gave the same result within 3%. In the others the lowest resonance moved by up to 60%, or was found on only one grid.", "The pure crystal was relaxed in each method, at 0 K and with no thermal expansion. HSE06's was relaxed in r²SCAN with the hybrid's change in the forces and stress added, as found in a supercell of 64 atoms.", "Its harmonic force constants come from moving each atom by ±0.02 Å, in r²SCAN in a supercell of 216 atoms. HSE06's and PBEsol's are those, plus the method's own difference from r²SCAN in 64 atoms. Each supercell has one k-point, away from Γ, and a cutoff of 420 eV. The host's In has its d shell in the PAW core. The dipoles' long-range part has VASP's Born charges in PBEsol, and the electronic permittivity in HSE06 from our DFT code. It's multiplied by 1.01 in HSE06 and 0.86 in PBEsol, as fitted to their distant force constants.", "Its third- and fourth-order constants were fitted to the forces in small, randomly shaken supercells, in r²SCAN and in PBEsol. HSE06 has no fit of its own. It takes r²SCAN's, with the third order multiplied by 1.03, the ratio of the two methods' cubic forces in one shaken supercell.", "The conductivity is the lattice's alone, with three-phonon, four-phonon and natural isotope scattering, and is a mean over directions unless one is named. Relaxation times were summed over a mesh of 29,791 wavevectors, except in the three lowest branches, which our own script summed over 6,000 distinct ones that crowd towards Γ. There the three- and four-phonon rates are interpolated, with the three-phonon ones near Γ calculated on meshes two and four times as fine. For longer waves than were calculated, both are taken to fall as the square of the frequency. What the full solution of the Boltzmann equation adds to the relaxation times' result was taken from a mesh of 9,261 wavevectors, and the tunnelling between branches was added."], "known_error": "This method missed our pass mark against measurements at 300 K. For 11 impurities that give few free carriers, r²SCAN's added thermal resistivity is typically off by a factor of 1.6, either way, where the mark was 1.5. The worst three are off by 2.5 to 3, and the conductivity itself typically by 22%. Of 21 pairs of their samples that differ clearly, 15 are in the right order. A twelfth impurity gave no result. The change in the force constants is cut off beyond the nearest atoms, in every method alike. Against r²SCAN's own forces for a frozen sound wave, on ten dopants, that put the bonds' part of the scattering off by about 10% in the middle of the acoustic band, and by a typical factor of 1.5 (2.7 at worst) at the lowest frequencies tested, either way. Against published calculations of 12 defects, r²SCAN's added resistivity is within 40% for nine. For three shallow dopants it's about two to four times smaller than theirs, which we haven't explained."}, "results": {"r²SCAN": {"mean_conductivity_at_300_K_W_per_m_K": {"pure": 25.3, "1e17 per cm³": 25.3, "1e18 per cm³": 24.9, "1e19 per cm³": 22.4, "1e20 per cm³": 14.7, "1e21 per cm³": 7.68}, "defects_per_cm3_that_lower_it_by": {"a tenth": 8.3e+18, "half": 1.8e+20}, "with_1e20_defects_per_cm3": {"fall_at_300_K_percent": 42, "added_thermal_resistivity_at_300_K_m_K_per_kW": 28, "conductivity_at_300_K_with_part_of_the_scattering_W_per_m_K": {"the change of mass alone": 24.3, "the change of the bonds alone": 14.7}, "other_conductivities_W_per_m_K": {"at 200 K": {"pure": 42.9, "with_defects": 20.9}, "at 400 K": {"pure": 17.5, "with_defects": 11.4}, "at 600 K": {"pure": 10.3, "with_defects": 7.72}, "with boundaries that limit free paths to 20 nm, at 300 K": {"pure": 3.37, "with_defects": 2.83}, "with boundaries that limit free paths to 100 nm, at 300 K": {"pure": 7.73, "with_defects": 5.42}, "with boundaries that limit free paths to 1000 nm, at 300 K": {"pure": 16.4, "with_defects": 9.3}}, "below_which_half_of_the_heat_is_carried_by_relaxation_times_at_300_K": {"frequency_THz": {"pure": 1.1}, "free_path_nm": {"pure": 420}}, "mean_scattering_rates_of_phonons_at_300_K_per_ns": {"0.5 THz": {"by_the_defects": 0.25, "by_their_mass_alone": 0.0033, "by_their_bonds_alone": 0.25, "in_the_pure_crystal": 2.8}, "1 THz": {"by_the_defects": 9.8, "by_their_mass_alone": 0.088, "by_their_bonds_alone": 11, "in_the_pure_crystal": 5.0}, "1.5 THz": {"by_the_defects": 50, "by_their_mass_alone": 1.7, "by_their_bonds_alone": 54, "in_the_pure_crystal": 29}, "2 THz": {"by_the_defects": 22, "by_their_mass_alone": 3.3, "by_their_bonds_alone": 21, "in_the_pure_crystal": 100}}}, "lowest_resonance": "none up to 2.8 THz, below which over 90% of the pure crystal's heat is carried", "the_guest's_neighbours": [{"to": "4 As", "distance_Å": 2.76, "stretching_constant_eV_per_Å2": 5.8}], "In's_neighbours_in_the_pure_crystal": [{"to": "4 As", "distance_Å": 2.65, "stretching_constant_eV_per_Å2": 5.2}], "principal_stiffnesses_against_moving_that_atom_alone_eV_per_Å2": {"Y": [9.0, 9.0, 9.0], "In in the pure crystal": [8.2, 8.2, 8.2]}}, "HSE06": {"mean_conductivity_at_300_K_W_per_m_K": {"pure": 28.4, "1e17 per cm³": 28.4, "1e18 per cm³": 28.0, "1e19 per cm³": 24.9, "1e20 per cm³": 16.2, "1e21 per cm³": 8.42}, "defects_per_cm3_that_lower_it_by": {"a tenth": 7.7e+18, "half": 1.7e+20}, "with_1e20_defects_per_cm3": {"fall_at_300_K_percent": 43, "added_thermal_resistivity_at_300_K_m_K_per_kW": 26, "conductivity_at_300_K_with_part_of_the_scattering_W_per_m_K": {"the change of mass alone": 27.4, "the change of the bonds alone": 16.1}, "other_conductivities_W_per_m_K": {"at 200 K": {"pure": 47.7, "with_defects": 23.0}, "at 400 K": {"pure": 19.9, "with_defects": 12.6}, "at 600 K": {"pure": 11.9, "with_defects": 8.62}, "with boundaries that limit free paths to 20 nm, at 300 K": {"pure": 3.5, "with_defects": 2.93}, "with boundaries that limit free paths to 100 nm, at 300 K": {"pure": 8.21, "with_defects": 5.73}, "with boundaries that limit free paths to 1000 nm, at 300 K": {"pure": 18.0, "with_defects": 10.1}}, "below_which_half_of_the_heat_is_carried_by_relaxation_times_at_300_K": {"frequency_THz": {"pure": 1.1}, "free_path_nm": {"pure": 470}}, "mean_scattering_rates_of_phonons_at_300_K_per_ns": {"0.5 THz": {"by_the_defects": 0.22, "by_their_mass_alone": 0.0029, "by_their_bonds_alone": 0.21, "in_the_pure_crystal": 2.5}, "1 THz": {"by_the_defects": 7.2, "by_their_mass_alone": 0.071, "by_their_bonds_alone": 7.7, "in_the_pure_crystal": 4.1}, "1.5 THz": {"by_the_defects": 59, "by_their_mass_alone": 1.1, "by_their_bonds_alone": 68, "in_the_pure_crystal": 23}, "2 THz": {"by_the_defects": 24, "by_their_mass_alone": 4.0, "by_their_bonds_alone": 25, "in_the_pure_crystal": 88}}}, "lowest_resonance": "none up to 2.9 THz, below which over 90% of the pure crystal's heat is carried", "the_guest's_neighbours": [{"to": "4 As", "distance_Å": 2.76, "stretching_constant_eV_per_Å2": 5.9}], "In's_neighbours_in_the_pure_crystal": [{"to": "4 As", "distance_Å": 2.65, "stretching_constant_eV_per_Å2": 5.3}], "principal_stiffnesses_against_moving_that_atom_alone_eV_per_Å2": {"Y": [9.0, 9.0, 9.0], "In in the pure crystal": [8.4, 8.4, 8.4]}}, "PBEsol": {"mean_conductivity_at_300_K_W_per_m_K": {"pure": 21.6, "1e17 per cm³": 21.5, "1e18 per cm³": 21.2, "1e19 per cm³": 18.6, "1e20 per cm³": 12.1, "1e21 per cm³": 6.3}, "defects_per_cm3_that_lower_it_by": {"a tenth": 6.7e+18, "half": 1.5e+20}, "with_1e20_defects_per_cm3": {"fall_at_300_K_percent": 44, "added_thermal_resistivity_at_300_K_m_K_per_kW": 36, "conductivity_at_300_K_with_part_of_the_scattering_W_per_m_K": {"the change of mass alone": 20.7, "the change of the bonds alone": 12.1}, "other_conductivities_W_per_m_K": {"at 200 K": {"pure": 37.1, "with_defects": 17.2}, "at 400 K": {"pure": 14.6, "with_defects": 9.24}, "at 600 K": {"pure": 8.51, "with_defects": 6.21}, "with boundaries that limit free paths to 20 nm, at 300 K": {"pure": 3.21, "with_defects": 2.62}, "with boundaries that limit free paths to 100 nm, at 300 K": {"pure": 7.06, "with_defects": 4.72}, "with boundaries that limit free paths to 1000 nm, at 300 K": {"pure": 14.2, "with_defects": 7.68}}, "below_which_half_of_the_heat_is_carried_by_relaxation_times_at_300_K": {"frequency_THz": {"pure": 1.0}, "free_path_nm": {"pure": 360}}, "mean_scattering_rates_of_phonons_at_300_K_per_ns": {"0.5 THz": {"by_the_defects": 0.46, "by_their_mass_alone": 0.004, "by_their_bonds_alone": 0.46, "in_the_pure_crystal": 3.2}, "1 THz": {"by_the_defects": 27, "by_their_mass_alone": 0.12, "by_their_bonds_alone": 31, "in_the_pure_crystal": 7.5}, "1.5 THz": {"by_the_defects": 48, "by_their_mass_alone": 2.9, "by_their_bonds_alone": 49, "in_the_pure_crystal": 40}, "2 THz": {"by_the_defects": 24, "by_their_mass_alone": 3.7, "by_their_bonds_alone": 26, "in_the_pure_crystal": 110}}}, "lowest_resonance": "none up to 2.6 THz, below which over 90% of the pure crystal's heat is carried", "the_guest's_neighbours": [{"to": "4 As", "distance_Å": 2.75, "stretching_constant_eV_per_Å2": 5.8}], "In's_neighbours_in_the_pure_crystal": [{"to": "4 As", "distance_Å": 2.65, "stretching_constant_eV_per_Å2": 5.2}], "principal_stiffnesses_against_moving_that_atom_alone_eV_per_Å2": {"Y": [8.6, 8.6, 8.6], "In in the pure crystal": [7.9, 7.9, 7.9]}}}, "agreement": "At 300 K, 1e20 of these defects per cm³ lower the mean conductivity by 42% in r²SCAN, 43% in HSE06 and 44% in PBEsol. So the methods roughly agree on the added resistivity, whose largest value is 1.38 times the smallest. Beside that of the In that it replaces, the guest's mean stiffness is 10% higher in r²SCAN, 8% higher in HSE06 and 9% higher in PBEsol. In every method the change of the bonds alone scatters more than that of mass. None of them has a resonance in the range that was searched.", "structure": {"host": {"cell_in_Å": {"r²SCAN": {"a": 6.131}, "HSE06": {"a": 6.109}, "PBEsol": {"a": 6.123}}, "sites_in_r²SCAN": [["In", "4a", 0.0, 0.0, 0.0], ["As", "4c", 0.25, 0.25, 0.25]], "starting_structure": "a measured one from the Crystallography Open Database"}, "the_guest's_place_in_r²SCAN_as_fractions_of_the_cell": [0.0, 0.0, 0.0], "nearby_atoms_in_r²SCAN_in_Å_from_the_guest_with_x_along_a_and_y_in_the_plane_of_a_and_b": [["Y", 0.0, 0.0, 0.0], ["As", 1.6, 1.6, 1.6], ["As", -1.6, -1.6, 1.6], ["As", -1.6, 1.6, -1.6], ["As", 1.6, -1.6, -1.6], ["In", 3.09, 3.09, 0.01], ["In", -3.09, -3.09, 0.01], ["In", -3.09, 0.01, -3.09], ["In", -0.01, 3.09, -3.09], ["In", 3.09, 0.01, 3.09], ["In", -0.01, -3.09, 3.09], ["In", 3.09, -3.09, -0.01], ["In", 0.01, -3.09, -3.09], ["In", 3.09, -0.01, -3.09], ["In", -3.09, 3.09, -0.01], ["In", -3.09, -0.01, 3.09], ["In", 0.01, 3.09, 3.09]]}, "notes": {"on all the methods": ["These values are for this defect alone, spread at random, with no clusters or precipitates. The higher concentrations may be far more than the crystal can dissolve.", "Spin–orbit coupling is left out.", "In r²SCAN, the added resistivity at 1e20 per cm³ changes by 1.9% without the finest mesh of wavevectors, by relaxation times, and by 1.8% if the second neighbours' own force constants come from the strain alone.", "The pure crystal's band gap closes, or nearly so, at Γ in r²SCAN and PBEsol. The supercells' k-points avoid Γ, and have a gap.", "The pure crystal's own force constants and scattering rates were calculated once beforehand, in 125 core-hours, which the runs below leave out."], "on r²SCAN": ["Left free, it lost some of the symmetry of r²SCAN's structure in the small supercell, but gained under 1 meV by that. The single k-point lacks that symmetry too and is the likely cause, so it was relaxed again with the symmetry held, and that is the structure used."], "on PBEsol": ["Left free, it lost some of the symmetry of r²SCAN's structure in the small supercell, but gained under 1 meV by that. The single k-point lacks that symmetry too and is the likely cause, so it was relaxed again with the symmetry held, and that is the structure used."]}, "run_times": ["r²SCAN relaxation in VASP, 3 runs (64 to 216 atoms): 539 to 1,186 s each on 32 vCPUs (Intel Xeon).", "r²SCAN relaxation in VASP (64 atoms): 71 s on 16 vCPUs (Intel Xeon).", "r²SCAN force constants in VASP (64 atoms): 687 s on 16 vCPUs (Intel Xeon).", "the change in the force constants, and the supercell's stability, 4 runs: 1 to 2 s each on 4 vCPUs (AMD EPYC, Intel Xeon).", "r²SCAN force constants in VASP, 2 runs (216 atoms): 2,196 to 2,308 s each on 32 vCPUs (AMD EPYC).", "the T-matrix, and the Boltzmann equation in phono3py, 3 runs: 291 to 434 s each on 16 vCPUs (AMD EPYC, Intel Xeon).", "the scattering's phase shifts, for any resonances, 3 runs: 91 to 99 s each on 16 vCPUs (AMD EPYC, Intel Xeon).", "HSE06 relaxation in VASP (64 atoms): 383 s on 16 vCPUs (Intel Xeon).", "HSE06 force constants in VASP (64 atoms): 2,477 s on 16 vCPUs (AMD EPYC).", "PBEsol relaxation in VASP, 3 runs (64 atoms): 78 to 378 s each on 16 vCPUs (AMD EPYC, Intel Xeon).", "PBEsol force constants in VASP (64 atoms): 189 s on 16 vCPUs (Intel Xeon)."]}